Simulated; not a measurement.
{"formula": "Ca2NiRuGe2", "space_group": "P-4m2", "property": "relaxed structure and formation energy", "method": {"name": "r²SCAN", "program": "dft", "known_error": "On alloys and other crystals with few anions or none in our tests, it missed measured formation enthalpies by 0.05 eV per atom and volumes by 1.5% on average. Its competing phases and elements may have used any of our builds. Put on one zero, their energies agreed within 0.13 meV per atom in nine of ten, but about one magnetic run in fifty ended in another state."}, "notes": ["A learned potential took the relaxation's first steps, and DFT finished it. No distortion of lower symmetry was looked for, except any that an order of spins or orbitals brings, so the crystal may be unstable against one.", "The hull is built from a list of measured and predicted phases of these elements, in the same method. Most of those were relaxed by a learned potential and then loosely by DFT, which in a few left the potential's cell as it was.", "In our tests the cohesive energies of 22 transition metals missed by 0.4 eV per atom on average, and a compound carries its elements' errors in proportion.", "The states at the Fermi level are averaged over about 0.1 eV.", "The formation energy is relative to fcc Ca, ferromagnetic fcc Ni, hcp Ru and diamond Ge.", "Our list of phases has no other structure of this formula, so none was compared."], "structure": {"cell": {"a": 4.112, "c": 6.935}, "sites": [["Ca", "2g", 0, 0.5, 0.3238], ["Ni", "1a", 0, 0, 0], ["Ru", "1b", 0.5, 0.5, 0], ["Ge", "2g", 0, 0.5, 0.8055]], "relaxed_in": "r²SCAN", "before_relaxation": {"source": "a calculated one from the Open Quantum Materials Database", "space_group": "P-4m2", "cell": {"a": 4.146, "c": 6.897}, "sites": [["Ca", "2g", 0, 0.5, 0.3252], ["Ni", "1a", 0, 0, 0], ["Ru", "1b", 0.5, 0.5, 0], ["Ge", "2g", 0, 0.5, 0.8013]]}}, "values": {"formation_energy_eV_per_atom": -0.566, "energy_above_hull_meV_per_atom": 27, "cohesive_energy_eV_per_atom": 4.38, "band_gap_eV": 0.0, "states_at_fermi_level_per_eV_per_atom": 0.56, "unenhanced_sommerfeld_coefficient_mJ_per_K2_per_mol_of_atoms": 1.32, "density_g_per_cm3": 5.45, "volume_Å3_per_atom": 19.55, "magnetic_order": "none", "dimensions_of_bonding": 3, "is_polar": false, "nearest_neighbours_Å": {"Ni–Ge": 2.46, "Ru–Ge": 2.46, "Ca–Ge": 3.04}, "neighbours": {"Ca": "6 Ge (4 at 3.04, 1 at 3.34 and 1 at 3.59 Å), 2 Ni at 3.05 Å, 2 Ru at 3.05 Å and 4 Ca at 3.80 Å", "Ni": "4 Ge at 2.46 Å, 4 Ru at 2.91 Å and 4 Ca at 3.05 Å", "Ru": "4 Ge at 2.46 Å, 4 Ni at 2.91 Å and 4 Ca at 3.05 Å", "Ge": "2 Ni at 2.46 Å, 2 Ru at 2.46 Å and 5 Ca (4 at 3.04 and 1 at 3.34 Å) [1 more Ca at 3.59 Å]"}, "shortest_distances_of_other_pairs_Å": {"Ge–Ge": 3.97}, "lowest_mixture_of_other_formulas": [{"formula": "CaNiGe", "space_group": "P2_1/c", "share_of_atoms": 0.5, "formation_energy_eV_per_atom": -0.585, "structure_is_from": "Alexandria"}, {"formula": "CaRuGe", "space_group": "P4/nmm", "share_of_atoms": 0.5, "formation_energy_eV_per_atom": -0.6, "structure_is_from": "OQMD"}], "energy_above_that_mixture_meV_per_atom": 27}, "notes_on_the_results": {"notes": ["No lower state came from starting with parallel or opposed spins."]}, "run_times": {"relaxation_and_ground_state": ["The learned potential PET-OMat, first guess at the structure, which DFT may not use (6 atoms): 16 s on 4 vCPUs (AMD EPYC).", "r²SCAN single point, 11 runs: from 9 s (6 atoms, 288 k-points, light settings) to 40 s (12 atoms, 144 k-points, spin-polarised, light settings) on 4 vCPUs (AMD EPYC), summing to 3.6 min.", "r²SCAN relaxation (6 atoms, 384 k-points, 6 steps): 27 s on 4 vCPUs (AMD EPYC).", "r²SCAN single point with band energies (6 atoms, 384 k-points, bands at 175 k-points): 16 s on 4 vCPUs (AMD EPYC).", "Together these used 18 vCPU-minutes."]}}